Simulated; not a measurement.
{"property": "how strain changes a point defect's energies", "host": "WC-type TaN", "formula": "TaN", "defect": "vanadium on a site of Ta", "symbol": "V_Ta", "method": "Plane-wave PAW DFT, in a supercell of 96 sites with 5×5×4 k-points, Methfessel–Paxton smearing of 0.2 eV and the defect's own symmetry, at 0 K and without vibrations, dispersion or spin–orbit coupling. It started on that site and was rattled and relaxed, and no other site was searched. PBEsol relaxed the atoms to 0.005 eV/Å without strain, and to 0.01 at each strain of the series. r²SCAN and RPBE each moved the atoms again, without strain. Each method has its own lattice and elastic constants, and its cutoff's middle is 510 eV in PBEsol, 570 eV in r²SCAN and 510 eV in RPBE. Each relaxed cell was searched for lower electronic states of that symmetry. A strained one starts from the unstrained structure and magnetic order, so another form may come lower under strain. Dipoles come from the stress less the perfect supercell's, averaged over the defect's own symmetry.", "known_error": "On about 4×4×4 k-points the main method (PBEsol, or RPBE in Fe, Co and Ni) missed 63 measured volumes of solutes and vacancies in elemental metals by just over 25% of their mean size on average, with every clear sign right, which narrowly fails a mark that was set beforehand. It was worst in iron and for both vacancies that were checked, whose contractions came out about twice the measured ones. No compound was checked. The series' departures from straight lines depend on the k-mesh, and are unsure.", "definitions": "Strain and stress are positive in tension. The conventional cell's a lies along x and its b in the plane of x and y, and tensors are listed as xx, yy, zz, yz, xz and xy. The elastic dipole is minus the formation energy's slope in the strain, with the atoms' chemical potentials fixed. The relaxation volume is that energy's slope in the pressure, where 1 Å³ is 6.24 meV/GPa. It's the crystal's change of volume at a fixed number of sites. An atom's listed neighbours are only its nearest, and may leave out bonds that are over about a tenth longer. Under biaxial strain the crystal is a film on the named plane with a free face, and under uniaxial stress a bar along the named direction with free sides, both by linear elasticity.", "notes": ["In this host the slopes under biaxial strain or uniaxial stress may depend on the k-mesh. In three of eight repeats on a finer k-mesh in non-cubic metals, a single defect's slope under biaxial strain or uniaxial stress moved by 12 to 17%, while its volume held.", "In r²SCAN the program doubted the state or energy of the defect (carriers_across_gap).", "At some strains the program doubted the state or energy of the defect (carriers_across_gap)."], "host_crystal": {"space_group": "P-6m2", "a_b_c_Å": {"PBEsol": [2.924, 2.924, 2.871], "r²SCAN": [2.936, 2.936, 2.885], "RPBE": [2.964, 2.964, 2.913]}, "volume_per_atom_Å3": {"PBEsol": 10.63, "r²SCAN": 10.77, "RPBE": 11.08}, "bulk_modulus_GPa": {"PBEsol": 359, "r²SCAN": 356, "RPBE": 319}, "elastic_constants_in_PBEsol_GPa": {"C11": 666, "C12": 216, "C13": 156, "C33": 852, "C44": 254, "C66": 225}}, "structure_in_PBEsol": {"point_group_within_0.04_Å": "-6m2", "in_words": "One V has 6 N at 2.19 Å, and lies on a site of Ta, which in the perfect crystal has 6 neighbours at a mean 2.22 Å.", "nearest_atoms_Å": ["V 0.00 0.00 0.00", "N 0.00 1.68 -1.42", "N 1.45 -0.84 -1.42", "N -1.45 -0.84 -1.42", "N 0.00 1.68 1.42", "N 1.45 -0.84 1.42", "N -1.45 -0.84 1.42"]}, "Bader_charges_and_volumes_in_PBEsol": "V +1.21 e and 9.2 Å³; the perfect host's N -1.57 e and 9.6 Å³; the perfect host's Ta +1.57 e and 11.6 Å³", "elastic_dipole_eV": {"PBEsol": [-7.7, -7.7, -10.8, 0.0, 0.0, 0.0], "r²SCAN": [-7.5, -7.5, -10.8, 0.0, 0.0, 0.0], "RPBE": [-6.7, -6.7, -9.9, 0.0, 0.0, 0.0]}, "relaxation_volume_Å3": {"PBEsol": -3.8, "r²SCAN": -3.8, "RPBE": -3.8}, "slopes_of_the_formation_energy": {"meV_per_%_of_biaxial_strain": {"(0 0 1)": {"PBEsol": 115, "r²SCAN": 112, "RPBE": 101}}, "meV_per_%_of_strain_under_uniaxial_stress": {"[1 0 0]": {"PBEsol": 40, "r²SCAN": 40, "RPBE": 36}}}, "agreement_of_the_methods": "Each of the defect's volumes and slopes has 3 methods. Of the 3 that aren't close to zero, they agree on every sign, and their range is a median 12% of the largest size.", "series_in_PBEsol": {"hydrostatic_pressure": {"volume_change_%": [-1.5, 0.0, 1.5], "pressure_GPa": [5.57, 0.0, -5.19], "defect": {"change_in_formation_energy_meV": [-133, 0, 125], "mean_distance_from_V_to_its_6_nearest_N_Å": [2.18, 2.193, 2.206]}}, "biaxial_strain_on_(0 0 1)": {"strain_%": [-2.0, -1.0, 0.0, 1.0, 2.0], "stress_GPa": [-17.87, -8.59, 0.0, 7.93, 15.24], "volume_change_per_unit_strain": 1.63, "defect": {"change_in_formation_energy_meV": [-259, -122, 0, 108, 202], "mean_distance_from_V_to_its_6_nearest_N_Å": [2.169, 2.181, 2.193, 2.205, 2.218]}}, "uniaxial_stress_along_[1 0 0]": {"strain_%": [-1.0, 0.0, 1.0], "stress_GPa": [-6.01, 0.0, 5.63], "volume_change_per_unit_strain": 0.58, "defect": {"change_in_formation_energy_meV": [-43, 0, 38], "mean_distance_from_V_to_its_6_nearest_N_Å": [2.189, 2.193, 2.197]}}}, "run_times": ["PBEsol relaxation, in the DFT code (96 atoms): 61 s on 32 vCPUs (Intel Xeon).", "PBEsol relaxation and search for lower states of the perfect supercell, in the DFT code (96 atoms): 102 s on 32 vCPUs (AMD EPYC).", "PBEsol relaxation and search for lower states, in the DFT code (96 atoms): 236 s on 32 vCPUs (Intel Xeon).", "PBEsol relaxations and searches for lower states under strain of the perfect supercell, in the DFT code, 3 runs (96 atoms): 244 to 500 s each on 32 vCPUs (AMD EPYC).", "PBEsol relaxations and searches for lower states under strain, in the DFT code, 3 runs (96 atoms): 667 to 1,278 s each on 32 vCPUs (AMD EPYC, AMD EPYC 9755).", "r²SCAN relaxation and search for lower states of the perfect supercell, in the DFT code (96 atoms): 177 s on 32 vCPUs (AMD EPYC).", "r²SCAN relaxation and search for lower states, in the DFT code (96 atoms): 903 s on 32 vCPUs (Intel Xeon).", "RPBE relaxation and search for lower states of the perfect supercell, in the DFT code (96 atoms): 99 s on 32 vCPUs (AMD EPYC).", "RPBE relaxation and search for lower states, in the DFT code (96 atoms): 196 s on 32 vCPUs (AMD EPYC)."]}